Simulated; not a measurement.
{"material": "amorphous Ge₉Sb₉Te₅₀.₈Se₃₁.₂", "family": "chalcogenide glasses", "design": {"Ge": 9, "As": 0, "Sb": 9, "Si": 0, "Ga": 0, "chalcogens": {"Te": 62, "Se": 38}}, "nominal_atomic_percent": {"Ge": 9, "Sb": 9, "Te": 50.84, "Se": 31.16}, "method": "A learned potential (a NEP fitted to r²SCAN-D3) cooled 16 melts of about 400 atoms from 1400 K at 0.5 K/ps in LAMMPS. The melts were cooled under 0.1 GPa, which was then released. The densities and neighbours are the potential's, at 300 K, over the 16 that stayed amorphous. The mean coordination counts an atom's neighbours, which lie within 1.18 times the sum of the covalent radii. The neighbours are counted in the same way. The rest are means over small cells, which the potential quenched faster. r²SCAN-D3 in the DFT code relaxed the atoms without spin, in a cell whose volume the potential had set, and HSE06 was run on the result. A gap lies between a cell's highest filled and lowest empty levels at Γ. The gap without tail states leaves about four orbitals per hundred atoms out of each band. The formation energy is from the elements' crystals, with no correction. The quench is many orders of magnitude faster than any real melt's, and the glass has no hydrogen or pores, so a deposited film may be denser or lighter. This composition may crystallise or unmix when it is really melted. In tests r²SCAN-D3 lowered the potential's resting cells by 20 to 75 meV/atom, so the potential's structures are approximate.", "check_against_measurements": {"summary": "This method's density was compared with 44 bulk chalcogenide glasses. It was 5% low on average and 12% low at worst, and a change between any two was off by 4.4% (root mean square). Between like glasses of one series it did no better than keeping the volume of an atom constant. The error follows the composition, for a reason that is unchecked. Ge–As–Se glasses with at most 25% Ge and at least 60% Se were 6 to 10% too light and GeS₂ 12%, while selenides with 33 to 40% Ge were within 2%, glasses with Ga within about 3%, and tellurides 0 to 5% too light. The number density is the same quantity over the known mean mass, so it has the same errors. No deposited film was compared, and nor was any gap, formation energy or coordination number.", "properties": {"density": {"bar": "met", "least_change_taken_as_resolved": "13%"}, "number density": {"bar": "met", "least_change_taken_as_resolved": "13%"}}}, "density_g_per_cm3": {"mean": 5.188, "standard_error": 0.007}, "atoms_per_nm3": {"mean": 29.203, "standard_error": 0.041}, "mean_coordination": {"mean": 2.441, "standard_error": 0.008}, "formation_energy_ev_per_atom": {"mean": -0.012, "standard_error": 0.004}, "r2scan_gap_ev": {"mean": 0.506, "standard_error": 0.07}, "r2scan_gap_without_tail_states_ev": {"mean": 1.077, "standard_error": 0.018}, "hse06_gap_ev": {"mean": 0.745, "standard_error": 0.105}, "hse06_gap_without_tail_states_ev": {"mean": 1.437, "standard_error": 0.026}, "each_glass_density_g_per_cm3": [5.157, 5.233, 5.168, 5.155, 5.179, 5.251, 5.173, 5.206, 5.151, 5.199, 5.175, 5.197, 5.162, 5.219, 5.17, 5.204], "neighbours": {"Ge": {"Ge": {"number": 0.014, "distance_angstrom": 2.511}, "Se": {"number": 3.188, "distance_angstrom": 2.389}, "Te": {"number": 0.804, "distance_angstrom": 2.634}}, "Sb": {"Se": {"number": 2.408, "distance_angstrom": 2.651}, "Te": {"number": 0.852, "distance_angstrom": 2.96}}, "Se": {"Ge": {"number": 0.92, "distance_angstrom": 2.389}, "Sb": {"number": 0.695, "distance_angstrom": 2.651}, "Se": {"number": 0.012, "distance_angstrom": 2.394}, "Te": {"number": 0.394, "distance_angstrom": 2.617}}, "Te": {"Ge": {"number": 0.142, "distance_angstrom": 2.634}, "Sb": {"number": 0.151, "distance_angstrom": 2.96}, "Se": {"number": 0.241, "distance_angstrom": 2.617}, "Te": {"number": 1.742, "distance_angstrom": 2.876}}}, "small_cells": {"asked": 6, "relaxed": 6, "with_hse06": 6, "whose_relaxation_ended_early": 0, "with_crystalline_order": 0}, "run_times": ["a learned potential's quench at 0.5 K/ps in LAMMPS, 4 melts to a run, 4 runs (398 to 401 atoms): 5,996 to 6,109 s each on 4 vCPUs (AMD EPYC).", "a learned potential's quench of 6 small cells in LAMMPS (81 atoms): 215 s on 4 vCPUs (AMD EPYC).", "r²SCAN-D3 relaxation, 6 runs (78 to 81 atoms): 276 to 1,101 s each on 16 vCPUs (AMD EPYC).", "r²SCAN-D3 single point, 6 runs (78 to 81 atoms): 10 to 29 s each on 16 vCPUs (AMD EPYC, Intel Xeon).", "HSE06 single point, 6 runs (78 to 81 atoms): 33 to 75 s each on 16 vCPUs (AMD EPYC, Intel Xeon)."]}